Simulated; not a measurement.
{"formula": "Mg12In5Ga2", "space_group": "C2/m", "property": "electric field gradients and quadrupole couplings", "method": {"name": "r²SCAN", "program": "dft", "known_error": "In our tests on 74 crystals, 83 quadrupole couplings of various elements lay typically 10% from the measured ones, and within 25% four times in five, though small ones can be far off."}, "notes": ["The gradients are for atoms at rest. Vzz is the tensor's principal value of largest size. A coupling is the size of eQVzz/h, for the isotope's tabulated quadrupole moment Q (Stone, IAEA, INDC(NDS)-0833, 2021). A site's number counts its element's sites in the structure's order.", "Spin–orbit coupling is left out, which can move the gradients at and beside In. In our tests it moved some heavy elements' by next to nothing, and Bi's in Bi₂Se₃ by over half."], "caution": "Some of these results are doubtful; see the notes after them.", "structure": {"cell": {"a": 15.628, "b": 9.787, "c": 5.763, "beta": 104.97}, "sites": [["Mg", "4i", 0.0975, 0, 0.5144], ["Mg", "4i", 0.452, 0, 0.2239], ["Mg", "8j", 0.0975, 0.2581, 0.1455], ["Mg", "8j", 0.1927, 0.2607, 0.7105], ["In", "2a", 0, 0, 0], ["In", "4i", 0.204, 0, 0.058], ["In", "4i", 0.3015, 0, 0.6346], ["Ga", "4h", 0, 0.2503, 0.5]], "relaxed_in": "r²SCAN", "starting_structure": "a calculated one from the Alexandria database"}, "values": {"sites": {"Mg1": {"Vzz_1e21_V_per_m2": 1.19, "asymmetry": 0.22, "isotope": "25Mg", "quadrupole_coupling_size_MHz": 5.72, "highest_NQR_line_MHz": 1.7}, "Mg2": {"Vzz_1e21_V_per_m2": 1.3, "asymmetry": 0.91, "isotope": "25Mg", "quadrupole_coupling_size_MHz": 6.27, "highest_NQR_line_MHz": 1.68}, "Mg3": {"Vzz_1e21_V_per_m2": -0.6, "asymmetry": 0.49, "isotope": "25Mg", "quadrupole_coupling_size_MHz": 2.87, "highest_NQR_line_MHz": 0.826}, "Mg4": {"Vzz_1e21_V_per_m2": -0.59, "asymmetry": 0.14, "isotope": "25Mg", "quadrupole_coupling_size_MHz": 2.85, "highest_NQR_line_MHz": 0.853}, "In1": {"Vzz_1e21_V_per_m2": 10.5, "asymmetry": 0.02, "isotope": "115In", "quadrupole_coupling_size_MHz": 197, "highest_NQR_line_MHz": 32.8}, "In2": {"Vzz_1e21_V_per_m2": -9.25, "asymmetry": 0.53, "isotope": "115In", "quadrupole_coupling_size_MHz": 173, "highest_NQR_line_MHz": 28.1}, "In3": {"Vzz_1e21_V_per_m2": -11.1, "asymmetry": 0.66, "isotope": "115In", "quadrupole_coupling_size_MHz": 207, "highest_NQR_line_MHz": 33.3}, "Ga": {"Vzz_1e21_V_per_m2": 5.01, "asymmetry": 0.22, "Vzz_axis": "at 46° to its shortest bond (to Mg)", "isotope": "69Ga", "quadrupole_coupling_size_MHz": 20.7, "highest_NQR_line_MHz": 10.4}}}, "ground_state": {"method": "r²SCAN", "program": "dft", "energy_above_hull_meV_per_atom": 76, "magnetic_order": "none"}, "notes_on_the_results": {"notes": ["By Löwdin's projections, Ga's p orbital along the axis of Vzz holds 1.06 electrons, and the two across it 1.20 each on average. These counts move charge from anions to cations, so they compare only between sites with like neighbours, and to about 0.03 electron. In our tests an imbalance of under 0.2 electron followed the gradient poorly.", "At Mg1, Mg2, Mg3, Mg4, In1, In2 and In3, a coarser mesh of k-points may change the gradient by up to a quarter, or by 0.04 × 10²¹ V/m² where it is small.", "Where the asymmetry is near 1, Vzz's sign and axis say little."]}, "run_times": {"this_property": ["r²SCAN single point with electric field gradients, 2 runs (19 atoms): 22 s (200 k-points) and 37 s (480 k-points) on 16 vCPUs (Intel Xeon).", "r²SCAN single point (19 atoms, 200 k-points): 40 s on 16 vCPUs (Intel Xeon).", "Together these used 26 vCPU-minutes."]}}